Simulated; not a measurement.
{"material": "amorphous Sc₀.₇Sn₀.₃O₁.₄₁N₀.₁₆ on 4H-SiC", "family": "amorphous insulators on GaN and silicon carbide", "design": {"channel": "4H-SiC", "host": "Sc", "guest": "Sn", "share": 0.3, "nitrogen": 0.1}, "what": "one periodic stack of amorphous Sc₀.₇Sn₀.₃O₁.₄₁N₀.₁₆ and 4H-SiC(0001), with two interfaces", "formula": "Sc28Sn12C120H24N8O66Si120", "method": "Quenched from the melt with the learned potential PET-MAD, and partly relaxed in r²SCAN with the channel's inner planes held. The barriers use this stack's line-up, HSE06 edges for the channel, and dielectric-dependent PBE0 edges for the vibrating glass. The channel is two mirrored halves, whose backs are capped with hydrogen and face each other across a gap.", "check_against_measurements": {"summary": "Barriers for holes were compared with 18 photoemission values from three groups, mostly of simple oxides on GaN. A change of insulator within one group's values was 0.63 eV off, against 1.03 eV for predicting no change, but among the metal oxides alone it was hardly better than predicting no change. Barriers for electrons failed the same check (1.6 eV off, no better than no change), and oxynitrides, the interface's own dipole and the other properties are unchecked.", "properties": {"barrier for holes": {"bar": "missed, with an error in a change of 0.63 eV, where 0.5 was allowed and predicting no change gives 1.03", "least_change_taken_as_resolved": "0.65 eV"}}, "failed": {"barrier for electrons": "an error in a change of 1.63 eV, against a bar of 0.50 and 1.60 for predicting no change"}}, "known_limit": "Against 12 measured cases on GaN and SiC, ten of this method's conduction edges were within about 0.8 eV, as often high as low. MgO's was about 3 eV too low, and that of an oxide of Al and Ti 1.5 eV too high. So a change in the barrier for electrons between insulators was no better than predicting none.", "caveats": ["By our own rule, a cell is partly crystallised if its cations' strongest Bragg peak is over half a perfect crystal's. Glassy ones have 0.15 to 0.4 of it, and some lie between.", "The hybrid's gaps of these glasses can miss those of real films by about 2 eV either way. Silica's is 9.9 eV against a measured 8.9 (Afanas'ev and Stesmans, 2000), and MgO's barriers on GaN are 2.3 eV for holes and 0.1 for electrons, against a measured 1.2 and 2.8 (Supardan and colleagues, 2019)."], "quench_ps": 13.8, "partly_crystallised": false, "strongest_bragg_peak_of_the_cations": 0.472, "barriers_ev": {"electrons": null, "holes": null}, "r2scan_gap_at_one_k_point_ev": 0.024, "largest_force_left_ev_angstrom": 0.095, "structure_from_learned_potential": {"lattice_angstrom": [[9.228, 5.328, 0.0], [-9.228, 5.328, 0.0], [0.0, 0.0, 46.378]], "sites_fractional": [["Si", 0.9984, 0.5013, 0.5919], ["Si", 0.1685, 0.8371, 0.5921], ["Si", 0.0053, 0.0056, 0.592], ["Si", 0.1694, 0.3382, 0.5929], ["Si", 0.3332, 0.6702, 0.5908], ["Si", 0.3324, 0.168, 0.5931], ["Si", 0.5015, 0.5027, 0.5906], ["Si", 0.6676, 0.8363, 0.5908], ["Si", 0.4994, 0.0021, 0.5919], ["Si", 0.6664, 0.3376, 0.5917], ["Si", 0.8343, 0.6709, 0.5926], ["Si", 0.8356, 0.172, 0.5914], ["C", 0.1656, 0.6688, 0.5777], ["C", 0.334, 0.0011, 0.5776], ["C", 0.1683, 0.1702, 0.5776], ["C", 0.3351, 0.5042, 0.5773], ["C", 0.5011, 0.837, 0.5771], ["C", 0.4996, 0.3346, 0.5775], ["C", 0.6682, 0.6703, 0.577], ["C", 0.836, 0.0039, 0.5779], ["C", 0.6666, 0.1693, 0.578], ["C", 0.8327, 0.5027, 0.5774], ["C", 0.0024, 0.8372, 0.5779], ["C", 0.0006, 0.3365, 0.5774], ["Si", 0.1661, 0.6669, 0.5372], ["Si", 0.333, 0.0, 0.5373], ["Si", 0.1669, 0.1673, 0.5374], ["Si", 0.3333, 0.5004, 0.5371], ["Si", 0.5002, 0.834, 0.5368], ["Si", 0.4997, 0.3333, 0.5372], ["Si", 0.667, 0.6673, 0.5369], ["Si", 0.8342, 0.0008, 0.5371], ["Si", 0.6664, 0.1671, 0.5372], ["Si", 0.833, 0.5004, 0.5372], ["Si", 0.0007, 0.8342, 0.5373], ["Si", 0.0001, 0.3338, 0.5372], ["C", 0.1667, 0.5, 0.5231], ["C", 0.3333, 0.8333, 0.5231], ["C", 0.1667, 1.0, 0.5231], ["C", 0.3333, 0.3333, 0.5231], ["C", 0.5, 0.6667, 0.5231], ["C", 0.5, 0.1667, 0.5231], ["C", 0.6667, 0.5, 0.5231], ["C", 0.8333, 0.8333, 0.5231], ["C", 0.6667, 1.0, 0.5231], ["C", 0.8333, 0.3333, 0.5231], ["C", 0.0, 0.6667, 0.5231], ["C", 0.0, 0.1667, 0.5231], ["Si", 0.1667, 0.5, 0.4823], ["Si", 0.3333, 0.8333, 0.4823], ["Si", 0.1667, 1.0, 0.4823], ["Si", 0.3333, 0.3333, 0.4823], ["Si", 0.5, 0.6667, 0.4823], ["Si", 0.5, 0.1667, 0.4823], ["Si", 0.6667, 0.5, 0.4823], ["Si", 0.8333, 0.8333, 0.4823], ["Si", 0.6667, 1.0, 0.4823], ["Si", 0.8333, 0.3333, 0.4823], ["Si", 0.0, 0.6667, 0.4823], ["Si", 0.0, 0.1667, 0.4823], ["C", 0.1667, 0.6667, 0.4687], ["C", 0.3333, 0.0, 0.4687], ["C", 0.1667, 0.1667, 0.4687], ["C", 0.3333, 0.5, 0.4687], ["C", 0.5, 0.8333, 0.4687], ["C", 0.5, 0.3333, 0.4687], ["C", 0.6667, 0.6667, 0.4687], ["C", 0.8333, 0.0, 0.4687], ["C", 0.6667, 0.1667, 0.4687], ["C", 0.8333, 0.5, 0.4687], ["C", 0.0, 0.8333, 0.4687], ["C", 0.0, 0.3333, 0.4687], ["Si", 0.1667, 0.6667, 0.428], ["Si", 0.3333, 0.0, 0.428], ["Si", 0.1667, 0.1667, 0.428], ["Si", 0.3333, 0.5, 0.428], ["Si", 0.5, 0.8333, 0.428], ["Si", 0.5, 0.3333, 0.428], ["Si", 0.6667, 0.6667, 0.428], ["Si", 0.8333, 0.0, 0.428], ["Si", 0.6667, 0.1667, 0.428], ["Si", 0.8333, 0.5, 0.428], ["Si", 0.0, 0.8333, 0.428], ["Si", 0.0, 0.3333, 0.428], ["C", 1.0, 0.5, 0.4146], ["C", 0.1667, 0.8333, 0.4146], ["C", 0.0, 0.0, 0.4146], ["C", 0.1667, 0.3333, 0.4146], ["C", 0.3333, 0.6667, 0.4146], ["C", 0.3333, 0.1667, 0.4146], ["C", 0.5, 0.5, 0.4146], ["C", 0.6667, 0.8333, 0.4146], ["C", 0.5, 1.0, 0.4146], ["C", 0.6667, 0.3333, 0.4146], ["C", 0.8333, 0.6667, 0.4146], ["C", 0.8333, 0.1667, 0.4146], ["Si", 1.0, 0.5, 0.3737], ["Si", 0.1667, 0.8333, 0.3737], ["Si", 0.0, 0.0, 0.3737], ["Si", 0.1667, 0.3333, 0.3737], ["Si", 0.3333, 0.6667, 0.3737], ["Si", 0.3333, 0.1667, 0.3737], ["Si", 0.5, 0.5, 0.3737], ["Si", 0.6667, 0.8333, 0.3737], ["Si", 0.5, 1.0, 0.3737], ["Si", 0.6667, 0.3333, 0.3737], ["Si", 0.8333, 0.6667, 0.3737], ["Si", 0.8333, 0.1667, 0.3737], ["C", 0.1667, 0.6667, 0.3601], ["C", 0.3333, 0.0, 0.3601], ["C", 0.1667, 0.1667, 0.3601], ["C", 0.3333, 0.5, 0.3601], ["C", 0.5, 0.8333, 0.3601], ["C", 0.5, 0.3333, 0.3601], ["C", 0.6667, 0.6667, 0.3601], ["C", 0.8333, 0.0, 0.3601], ["C", 0.6667, 0.1667, 0.3601], ["C", 0.8333, 0.5, 0.3601], ["C", 0.0, 0.8333, 0.3601], ["C", 0.0, 0.3333, 0.3601], ["H", 0.1667, 0.6667, 0.3371], ["H", 0.3333, 0.0, 0.3371], ["H", 0.1667, 0.1667, 0.3371], ["H", 0.3333, 0.5, 0.3371], ["H", 0.5, 0.8333, 0.3371], ["H", 0.5, 0.3333, 0.3371], ["H", 0.6667, 0.6667, 0.3371], ["H", 0.8333, 0.0, 0.3371], ["H", 0.6667, 0.1667, 0.3371], ["H", 0.8333, 0.5, 0.3371], ["H", 0.0, 0.8333, 0.3371], ["H", 0.0, 0.3333, 0.3371], ["Si", 0.9954, 0.4985, 0.9993], ["Si", 0.1652, 0.8322, 0.9981], ["Si", 0.998, 0.9972, 0.9996], ["Si", 0.168, 0.3325, 0.0005], ["Si", 0.329, 0.6627, 0.9994], ["Si", 0.3333, 0.1676, 0.9996], ["Si", 0.5029, 0.5042, 0.0002], ["Si", 0.6677, 0.8352, 0.001], ["Si", 0.4973, 0.997, 0.9988], ["Si", 0.664, 0.3316, 0.9982], ["Si", 0.8337, 0.6661, 0.9996], ["Si", 0.8392, 0.1692, 0.0002], ["C", 0.164, 0.6663, 0.013], ["C", 0.3315, 0.9995, 0.0128], ["C", 0.1653, 0.1644, 0.0134], ["C", 0.3338, 0.4996, 0.0139], ["C", 0.4972, 0.8307, 0.0134], ["C", 0.4996, 0.3341, 0.0133], ["C", 0.6688, 0.6684, 0.014], ["C", 0.835, 0.0008, 0.0143], ["C", 0.667, 0.1659, 0.0127], ["C", 0.8297, 0.4978, 0.0132], ["C", 0.0003, 0.8326, 0.0133], ["C", 0.0029, 0.336, 0.014], ["Si", 0.1663, 0.6669, 0.0537], ["Si", 0.3327, 0.9996, 0.0536], ["Si", 0.1664, 0.166, 0.0541], ["Si", 0.3333, 0.5001, 0.0542], ["Si", 0.4992, 0.8329, 0.0539], ["Si", 0.5002, 0.3335, 0.0539], ["Si", 0.6672, 0.6668, 0.0543], ["Si", 0.8339, 0.0003, 0.0544], ["Si", 0.6665, 0.1666, 0.0535], ["Si", 0.8325, 0.4993, 0.0538], ["Si", 0.0002, 0.8331, 0.0539], ["Si", 0.0005, 0.3341, 0.0542], ["C", 0.1667, 0.5, 0.0677], ["C", 0.3333, 0.8333, 0.0677], ["C", 0.1667, 1.0, 0.0677], ["C", 0.3333, 0.3333, 0.0677], ["C", 0.5, 0.6667, 0.0677], ["C", 0.5, 0.1667, 0.0677], ["C", 0.6667, 0.5, 0.0677], ["C", 0.8333, 0.8333, 0.0677], ["C", 0.6667, 1.0, 0.0677], ["C", 0.8333, 0.3333, 0.0677], ["C", 0.0, 0.6667, 0.0677], ["C", 0.0, 0.1667, 0.0677], ["Si", 0.1667, 0.5, 0.1086], ["Si", 0.3333, 0.8333, 0.1086], ["Si", 0.1667, 1.0, 0.1086], ["Si", 0.3333, 0.3333, 0.1086], ["Si", 0.5, 0.6667, 0.1086], ["Si", 0.5, 0.1667, 0.1086], ["Si", 0.6667, 0.5, 0.1086], ["Si", 0.8333, 0.8333, 0.1086], ["Si", 0.6667, 1.0, 0.1086], ["Si", 0.8333, 0.3333, 0.1086], ["Si", 0.0, 0.6667, 0.1086], ["Si", 0.0, 0.1667, 0.1086], ["C", 0.1667, 0.6667, 0.1222], ["C", 0.3333, 0.0, 0.1222], ["C", 0.1667, 0.1667, 0.1222], ["C", 0.3333, 0.5, 0.1222], ["C", 0.5, 0.8333, 0.1222], ["C", 0.5, 0.3333, 0.1222], ["C", 0.6667, 0.6667, 0.1222], ["C", 0.8333, 0.0, 0.1222], ["C", 0.6667, 0.1667, 0.1222], ["C", 0.8333, 0.5, 0.1222], ["C", 0.0, 0.8333, 0.1222], ["C", 0.0, 0.3333, 0.1222], ["Si", 0.1667, 0.6667, 0.1629], ["Si", 0.3333, 0.0, 0.1629], ["Si", 0.1667, 0.1667, 0.1629], ["Si", 0.3333, 0.5, 0.1629], ["Si", 0.5, 0.8333, 0.1629], ["Si", 0.5, 0.3333, 0.1629], ["Si", 0.6667, 0.6667, 0.1629], ["Si", 0.8333, 0.0, 0.1629], ["Si", 0.6667, 0.1667, 0.1629], ["Si", 0.8333, 0.5, 0.1629], ["Si", 0.0, 0.8333, 0.1629], ["Si", 0.0, 0.3333, 0.1629], ["C", 1.0, 0.5, 0.1763], ["C", 0.1667, 0.8333, 0.1763], ["C", 0.0, 0.0, 0.1763], ["C", 0.1667, 0.3333, 0.1763], ["C", 0.3333, 0.6667, 0.1763], ["C", 0.3333, 0.1667, 0.1763], ["C", 0.5, 0.5, 0.1763], ["C", 0.6667, 0.8333, 0.1763], ["C", 0.5, 1.0, 0.1763], ["C", 0.6667, 0.3333, 0.1763], ["C", 0.8333, 0.6667, 0.1763], ["C", 0.8333, 0.1667, 0.1763], ["Si", 1.0, 0.5, 0.2172], ["Si", 0.1667, 0.8333, 0.2172], ["Si", 0.0, 0.0, 0.2172], ["Si", 0.1667, 0.3333, 0.2172], ["Si", 0.3333, 0.6667, 0.2172], ["Si", 0.3333, 0.1667, 0.2172], ["Si", 0.5, 0.5, 0.2172], ["Si", 0.6667, 0.8333, 0.2172], ["Si", 0.5, 1.0, 0.2172], ["Si", 0.6667, 0.3333, 0.2172], ["Si", 0.8333, 0.6667, 0.2172], ["Si", 0.8333, 0.1667, 0.2172], ["C", 0.1667, 0.6667, 0.2308], ["C", 0.3333, 0.0, 0.2308], ["C", 0.1667, 0.1667, 0.2308], ["C", 0.3333, 0.5, 0.2308], ["C", 0.5, 0.8333, 0.2308], ["C", 0.5, 0.3333, 0.2308], ["C", 0.6667, 0.6667, 0.2308], ["C", 0.8333, 0.0, 0.2308], ["C", 0.6667, 0.1667, 0.2308], ["C", 0.8333, 0.5, 0.2308], ["C", 0.0, 0.8333, 0.2308], ["C", 0.0, 0.3333, 0.2308], ["H", 0.1667, 0.6667, 0.2538], ["H", 0.3333, 0.0, 0.2538], ["H", 0.1667, 0.1667, 0.2538], ["H", 0.3333, 0.5, 0.2538], ["H", 0.5, 0.8333, 0.2538], ["H", 0.5, 0.3333, 0.2538], ["H", 0.6667, 0.6667, 0.2538], ["H", 0.8333, 0.0, 0.2538], ["H", 0.6667, 0.1667, 0.2538], ["H", 0.8333, 0.5, 0.2538], ["H", 0.0, 0.8333, 0.2538], ["H", 0.0, 0.3333, 0.2538], ["O", 0.2099, 0.7602, 0.8573], ["Sn", 0.9441, 0.7852, 0.7221], ["Sc", 0.6672, 0.5148, 0.6557], ["O", 0.8415, 0.0536, 0.9112], ["Sc", 0.1412, 0.5074, 0.7038], ["O", 0.0976, 0.7467, 0.797], ["O", 0.6541, 0.3268, 0.9631], ["O", 0.1798, 0.1901, 0.6816], ["O", 0.3394, 0.6859, 0.6256], ["O", 0.3803, 0.3819, 0.8588], ["O", 0.7603, 0.4684, 0.8862], ["O", 0.6033, 0.1737, 0.8626], ["O", 0.9429, 0.5181, 0.8412], ["O", 0.184, 0.3255, 0.9122], ["N", 0.3306, 0.1504, 0.6286], ["O", 0.487, 0.5523, 0.7331], ["Sn", 0.4568, 0.1212, 0.9359], ["N", 0.4713, 0.6491, 0.8028], ["Sc", 0.0243, 0.1279, 0.9276], ["O", 0.2809, 0.0688, 0.845], ["Sn", 0.4853, 0.4782, 0.8224], ["O", 0.9641, 0.9776, 0.7333], ["O", 0.1664, 0.675, 0.6788], ["Sc", 0.1252, 0.4636, 0.9395], ["Sc", 0.3737, 0.3696, 0.7046], ["O", 0.1577, 0.0595, 0.7864], ["O", 0.5083, 0.3502, 0.679], ["Sc", 0.4817, 0.7336, 0.7144], ["Sc", 0.1791, 0.0289, 0.659], ["O", 0.3335, 0.5297, 0.6873], ["O", 0.8555, 0.0286, 0.6707], ["Sc", 0.5742, 0.9952, 0.8814], ["O", 0.1025, 0.9987, 0.9116], ["O", 0.3252, 0.1811, 0.7283], ["Sn", 0.1389, 0.1393, 0.7483], ["O", 0.4611, 0.5396, 0.9109], ["Sc", 0.6094, 0.6988, 0.9328], ["O", 0.4498, 0.2717, 0.9115], ["Sc", 0.6989, 0.0232, 0.9409], ["O", 0.6478, 0.6759, 0.6739], ["Sc", 0.8371, 0.343, 0.657], ["N", 0.3703, 0.3517, 0.7886], ["O", 0.1587, 0.8288, 0.9624], ["Sn", 0.9751, 0.3399, 0.7637], ["Sc", 0.3281, 0.8294, 0.6567], ["O", 0.3382, 0.1794, 0.9641], ["Sc", 0.6693, 0.0061, 0.6557], ["O", 0.0251, 0.7184, 0.9033], ["Sc", 0.7427, 0.3648, 0.8482], ["O", 0.9862, 0.5019, 0.6266], ["O", 0.8373, 0.6686, 0.9645], ["Sc", 0.3488, 0.8024, 0.932], ["O", 0.8334, 0.1776, 0.6267], ["O", 0.157, 0.525, 0.788], ["O", 0.5007, 0.0009, 0.6274], ["O", 0.1759, 0.3301, 0.9653], ["Sc", 0.059, 0.5656, 0.8824], ["O", 0.6681, 0.843, 0.6259], ["N", 0.4874, 0.9835, 0.9625], ["O", 0.3101, 0.6469, 0.9645], ["Sn", 0.6609, 0.8059, 0.8204], ["Sc", 0.7832, 0.3801, 0.9256], ["O", 0.0089, 0.0076, 0.6276], ["Sc", 0.4521, 0.6229, 0.652], ["O", 0.6569, 0.167, 0.9183], ["O", 0.1712, 0.8341, 0.6278], ["O", 0.9995, 0.8415, 0.6771], ["O", 0.9834, 0.4892, 0.9645], ["Sc", 0.2981, 0.4796, 0.8823], ["O", 0.4979, 0.8181, 0.6726], ["Sn", 0.9882, 0.8195, 0.9375], ["O", 0.6741, 0.8444, 0.9663], ["Sc", 0.4968, 0.1835, 0.6559], ["O", 0.665, 0.1708, 0.6733], ["O", 0.2326, 0.6133, 0.9092], ["O", 0.6648, 0.3397, 0.6272], ["O", 0.5118, 0.5105, 0.6254], ["Sn", 0.0379, 0.2113, 0.6566], ["Sc", 0.1522, 0.6889, 0.7575], ["Sn", 0.1794, 0.9131, 0.8777], ["O", 0.8338, 0.5078, 0.6748], ["O", 0.0106, 0.5123, 0.737], ["Sc", 0.821, 0.6814, 0.876], ["O", 0.9918, 0.8454, 0.8548], ["Sc", 0.9993, 0.668, 0.6543], ["O", 0.9621, 0.4001, 0.9104], ["Sn", 0.3474, 0.5085, 0.7666], ["O", 0.851, 0.885, 0.8031], ["O", 0.1741, 0.5013, 0.8536], ["Sn", 0.1435, 0.6229, 0.8236], ["Sn", 0.3788, 0.0181, 0.7287], ["O", 0.5092, 0.5192, 0.9653], ["O", 0.7962, 0.754, 0.9135], ["O", 0.8604, 0.1717, 0.9657], ["Sc", 0.4402, 0.2277, 0.8674], ["O", 0.5431, 0.8434, 0.9163], ["N", 0.3635, 0.9653, 0.9024], ["Sc", 0.3732, 0.1656, 0.7986], ["O", 0.5638, 0.3366, 0.8284], ["O", 0.9963, 0.9888, 0.9641], ["Sc", 0.0315, 0.8915, 0.8116], ["O", 0.3428, 0.0079, 0.6807], ["O", 0.6693, 0.6433, 0.8444], ["Sc", 0.8287, 0.8382, 0.6541], ["O", 0.9928, 0.3395, 0.6811], ["N", 0.1596, 0.3406, 0.7429], ["O", 0.3009, 0.6464, 0.7396], ["N", 0.8365, 0.6783, 0.6285], ["O", 0.6236, 0.9118, 0.8497], ["N", 0.1783, 0.3564, 0.6285], ["Sc", 0.367, 0.3654, 0.9368], ["O", 0.4345, 0.0802, 0.7698], ["O", 0.4919, 0.9199, 0.7246], ["O", 0.1703, 0.8571, 0.7346]]}, "structure_after_r2scan": {"lattice_angstrom": [[9.228, 5.328, 0.0], [-9.228, 5.328, 0.0], [0.0, 0.0, 46.378]], "sites_fractional": [["Si", 0.9992, 0.5012, 0.5914], ["Si", 0.1673, 0.8352, 0.5918], ["Si", 0.0028, 0.0016, 0.5916], ["Si", 0.172, 0.3355, 0.5913], ["Si", 0.3333, 0.6686, 0.5903], ["Si", 0.3329, 0.1712, 0.5913], ["Si", 0.5036, 0.5027, 0.5902], ["Si", 0.6674, 0.8346, 0.5906], ["Si", 0.5009, 0.0014, 0.5916], ["Si", 0.667, 0.3358, 0.5913], ["Si", 0.8345, 0.6691, 0.5923], ["Si", 0.8357, 0.1691, 0.5912], ["C", 0.1659, 0.668, 0.5777], ["C", 0.3341, 0.9999, 0.5779], ["C", 0.1663, 0.1657, 0.5767], ["C", 0.3357, 0.5027, 0.5772], ["C", 0.5007, 0.8355, 0.5773], ["C", 0.5008, 0.3345, 0.5772], ["C", 0.6687, 0.6694, 0.5769], ["C", 0.8355, 0.002, 0.578], ["C", 0.6676, 0.1681, 0.5782], ["C", 0.8329, 0.5007, 0.5775], ["C", 0.0022, 0.8354, 0.5779], ["C", 0.0016, 0.335, 0.5779], ["Si", 0.1661, 0.6669, 0.5369], ["Si", 0.3333, 0.0006, 0.5369], ["Si", 0.1664, 0.1667, 0.5364], ["Si", 0.3338, 0.5005, 0.5367], ["Si", 0.5003, 0.8339, 0.5367], ["Si", 0.5003, 0.3336, 0.5367], ["Si", 0.6674, 0.6672, 0.5367], ["Si", 0.834, 0.0003, 0.537], ["Si", 0.6669, 0.1669, 0.537], ["Si", 0.8331, 0.5002, 0.537], ["Si", 0.0004, 0.8336, 0.5371], ["Si", 0.0007, 0.3336, 0.5369], ["C", 0.1667, 0.5, 0.5231], ["C", 0.3333, 0.8333, 0.5231], ["C", 0.1667, 1.0, 0.5231], ["C", 0.3333, 0.3333, 0.5231], ["C", 0.5, 0.6667, 0.5231], ["C", 0.5, 0.1667, 0.5231], ["C", 0.6667, 0.5, 0.5231], ["C", 0.8333, 0.8333, 0.5231], ["C", 0.6667, 1.0, 0.5231], ["C", 0.8333, 0.3333, 0.5231], ["C", 0.0, 0.6667, 0.5231], ["C", 0.0, 0.1667, 0.5231], ["Si", 0.1667, 0.5, 0.4823], ["Si", 0.3333, 0.8333, 0.4823], ["Si", 0.1667, 1.0, 0.4823], ["Si", 0.3333, 0.3333, 0.4823], ["Si", 0.5, 0.6667, 0.4823], ["Si", 0.5, 0.1667, 0.4823], ["Si", 0.6667, 0.5, 0.4823], ["Si", 0.8333, 0.8333, 0.4823], ["Si", 0.6667, 1.0, 0.4823], ["Si", 0.8333, 0.3333, 0.4823], ["Si", 0.0, 0.6667, 0.4823], ["Si", 0.0, 0.1667, 0.4823], ["C", 0.1667, 0.6667, 0.4687], ["C", 0.3333, 0.0, 0.4687], ["C", 0.1667, 0.1667, 0.4687], ["C", 0.3333, 0.5, 0.4687], ["C", 0.5, 0.8333, 0.4687], ["C", 0.5, 0.3333, 0.4687], ["C", 0.6667, 0.6667, 0.4687], ["C", 0.8333, 0.0, 0.4687], ["C", 0.6667, 0.1667, 0.4687], ["C", 0.8333, 0.5, 0.4687], ["C", 0.0, 0.8333, 0.4687], ["C", 0.0, 0.3333, 0.4687], ["Si", 0.1667, 0.6667, 0.428], ["Si", 0.3333, 0.0, 0.428], ["Si", 0.1667, 0.1667, 0.428], ["Si", 0.3333, 0.5, 0.428], ["Si", 0.5, 0.8333, 0.428], ["Si", 0.5, 0.3333, 0.428], ["Si", 0.6667, 0.6667, 0.428], ["Si", 0.8333, 0.0, 0.428], ["Si", 0.6667, 0.1667, 0.428], ["Si", 0.8333, 0.5, 0.428], ["Si", 0.0, 0.8333, 0.428], ["Si", 0.0, 0.3333, 0.428], ["C", 1.0, 0.5, 0.4146], ["C", 0.1667, 0.8333, 0.4146], ["C", 0.0, 0.0, 0.4146], ["C", 0.1667, 0.3333, 0.4146], ["C", 0.3333, 0.6667, 0.4146], ["C", 0.3333, 0.1667, 0.4146], ["C", 0.5, 0.5, 0.4146], ["C", 0.6667, 0.8333, 0.4146], ["C", 0.5, 1.0, 0.4146], ["C", 0.6667, 0.3333, 0.4146], ["C", 0.8333, 0.6667, 0.4146], ["C", 0.8333, 0.1667, 0.4146], ["Si", 1.0, 0.5, 0.3737], ["Si", 0.1667, 0.8333, 0.3737], ["Si", 0.0, 0.0, 0.3737], ["Si", 0.1667, 0.3333, 0.3737], ["Si", 0.3333, 0.6667, 0.3737], ["Si", 0.3333, 0.1667, 0.3737], ["Si", 0.5, 0.5, 0.3737], ["Si", 0.6667, 0.8333, 0.3737], ["Si", 0.5, 1.0, 0.3737], ["Si", 0.6667, 0.3333, 0.3737], ["Si", 0.8333, 0.6667, 0.3737], ["Si", 0.8333, 0.1667, 0.3737], ["C", 0.1667, 0.6667, 0.3601], ["C", 0.3333, 0.0, 0.3601], ["C", 0.1667, 0.1667, 0.3601], ["C", 0.3333, 0.5, 0.3601], ["C", 0.5, 0.8333, 0.3601], ["C", 0.5, 0.3333, 0.3601], ["C", 0.6667, 0.6667, 0.3601], ["C", 0.8333, 0.0, 0.3601], ["C", 0.6667, 0.1667, 0.3601], ["C", 0.8333, 0.5, 0.3601], ["C", 0.0, 0.8333, 0.3601], ["C", 0.0, 0.3333, 0.3601], ["H", 0.1667, 0.6667, 0.3371], ["H", 0.3333, 0.0, 0.3371], ["H", 0.1667, 0.1667, 0.3371], ["H", 0.3333, 0.5, 0.3371], ["H", 0.5, 0.8333, 0.3371], ["H", 0.5, 0.3333, 0.3371], ["H", 0.6667, 0.6667, 0.3371], ["H", 0.8333, 0.0, 0.3371], ["H", 0.6667, 0.1667, 0.3371], ["H", 0.8333, 0.5, 0.3371], ["H", 0.0, 0.8333, 0.3371], ["H", 0.0, 0.3333, 0.3371], ["Si", 0.9947, 0.4967, 0.9992], ["Si", 0.164, 0.8309, 0.998], ["Si", 0.997, 0.996, 0.9993], ["Si", 0.1684, 0.3311, 0.0007], ["Si", 0.3292, 0.6622, 0.9988], ["Si", 0.3324, 0.1655, 0.9997], ["Si", 0.5016, 0.5018, 0.0002], ["Si", 0.6665, 0.8325, 0.0012], ["Si", 0.4956, 0.9937, 0.9987], ["Si", 0.6634, 0.3296, 0.9987], ["Si", 0.8328, 0.6637, 0.9999], ["Si", 0.8385, 0.1674, 0.9999], ["C", 0.1632, 0.6644, 0.0126], ["C", 0.3303, 0.9973, 0.0127], ["C", 0.1641, 0.1621, 0.0133], ["C", 0.3331, 0.4988, 0.0138], ["C", 0.4961, 0.8282, 0.0134], ["C", 0.4983, 0.3319, 0.0133], ["C", 0.6674, 0.6658, 0.0139], ["C", 0.8335, 0.9987, 0.014], ["C", 0.6657, 0.1628, 0.0126], ["C", 0.8292, 0.4956, 0.0134], ["C", 0.9989, 0.8311, 0.0132], ["C", 0.0016, 0.3336, 0.0137], ["Si", 0.1664, 0.6668, 0.0535], ["Si", 0.3329, 0.9996, 0.0536], ["Si", 0.1664, 0.1658, 0.054], ["Si", 0.3337, 0.5005, 0.0541], ["Si", 0.4992, 0.8326, 0.0539], ["Si", 0.5002, 0.3334, 0.0539], ["Si", 0.6671, 0.6667, 0.0543], ["Si", 0.834, 0.0003, 0.0543], ["Si", 0.6668, 0.1663, 0.0535], ["Si", 0.8328, 0.4993, 0.0539], ["Si", 0.0005, 0.8334, 0.0538], ["Si", 0.0006, 0.3339, 0.0541], ["C", 0.1667, 0.5, 0.0677], ["C", 0.3333, 0.8333, 0.0677], ["C", 0.1667, 1.0, 0.0677], ["C", 0.3333, 0.3333, 0.0677], ["C", 0.5, 0.6667, 0.0677], ["C", 0.5, 0.1667, 0.0677], ["C", 0.6667, 0.5, 0.0677], ["C", 0.8333, 0.8333, 0.0677], ["C", 0.6667, 1.0, 0.0677], ["C", 0.8333, 0.3333, 0.0677], ["C", 0.0, 0.6667, 0.0677], ["C", 0.0, 0.1667, 0.0677], ["Si", 0.1667, 0.5, 0.1086], ["Si", 0.3333, 0.8333, 0.1086], ["Si", 0.1667, 1.0, 0.1086], ["Si", 0.3333, 0.3333, 0.1086], ["Si", 0.5, 0.6667, 0.1086], ["Si", 0.5, 0.1667, 0.1086], ["Si", 0.6667, 0.5, 0.1086], ["Si", 0.8333, 0.8333, 0.1086], ["Si", 0.6667, 1.0, 0.1086], ["Si", 0.8333, 0.3333, 0.1086], ["Si", 0.0, 0.6667, 0.1086], ["Si", 0.0, 0.1667, 0.1086], ["C", 0.1667, 0.6667, 0.1222], ["C", 0.3333, 0.0, 0.1222], ["C", 0.1667, 0.1667, 0.1222], ["C", 0.3333, 0.5, 0.1222], ["C", 0.5, 0.8333, 0.1222], ["C", 0.5, 0.3333, 0.1222], ["C", 0.6667, 0.6667, 0.1222], ["C", 0.8333, 0.0, 0.1222], ["C", 0.6667, 0.1667, 0.1222], ["C", 0.8333, 0.5, 0.1222], ["C", 0.0, 0.8333, 0.1222], ["C", 0.0, 0.3333, 0.1222], ["Si", 0.1667, 0.6667, 0.1629], ["Si", 0.3333, 0.0, 0.1629], ["Si", 0.1667, 0.1667, 0.1629], ["Si", 0.3333, 0.5, 0.1629], ["Si", 0.5, 0.8333, 0.1629], ["Si", 0.5, 0.3333, 0.1629], ["Si", 0.6667, 0.6667, 0.1629], ["Si", 0.8333, 0.0, 0.1629], ["Si", 0.6667, 0.1667, 0.1629], ["Si", 0.8333, 0.5, 0.1629], ["Si", 0.0, 0.8333, 0.1629], ["Si", 0.0, 0.3333, 0.1629], ["C", 1.0, 0.5, 0.1763], ["C", 0.1667, 0.8333, 0.1763], ["C", 0.0, 0.0, 0.1763], ["C", 0.1667, 0.3333, 0.1763], ["C", 0.3333, 0.6667, 0.1763], ["C", 0.3333, 0.1667, 0.1763], ["C", 0.5, 0.5, 0.1763], ["C", 0.6667, 0.8333, 0.1763], ["C", 0.5, 1.0, 0.1763], ["C", 0.6667, 0.3333, 0.1763], ["C", 0.8333, 0.6667, 0.1763], ["C", 0.8333, 0.1667, 0.1763], ["Si", 1.0, 0.5, 0.2172], ["Si", 0.1667, 0.8333, 0.2172], ["Si", 0.0, 0.0, 0.2172], ["Si", 0.1667, 0.3333, 0.2172], ["Si", 0.3333, 0.6667, 0.2172], ["Si", 0.3333, 0.1667, 0.2172], ["Si", 0.5, 0.5, 0.2172], ["Si", 0.6667, 0.8333, 0.2172], ["Si", 0.5, 1.0, 0.2172], ["Si", 0.6667, 0.3333, 0.2172], ["Si", 0.8333, 0.6667, 0.2172], ["Si", 0.8333, 0.1667, 0.2172], ["C", 0.1667, 0.6667, 0.2308], ["C", 0.3333, 0.0, 0.2308], ["C", 0.1667, 0.1667, 0.2308], ["C", 0.3333, 0.5, 0.2308], ["C", 0.5, 0.8333, 0.2308], ["C", 0.5, 0.3333, 0.2308], ["C", 0.6667, 0.6667, 0.2308], ["C", 0.8333, 0.0, 0.2308], ["C", 0.6667, 0.1667, 0.2308], ["C", 0.8333, 0.5, 0.2308], ["C", 0.0, 0.8333, 0.2308], ["C", 0.0, 0.3333, 0.2308], ["H", 0.1667, 0.6667, 0.2538], ["H", 0.3333, 0.0, 0.2538], ["H", 0.1667, 0.1667, 0.2538], ["H", 0.3333, 0.5, 0.2538], ["H", 0.5, 0.8333, 0.2538], ["H", 0.5, 0.3333, 0.2538], ["H", 0.6667, 0.6667, 0.2538], ["H", 0.8333, 0.0, 0.2538], ["H", 0.6667, 0.1667, 0.2538], ["H", 0.8333, 0.5, 0.2538], ["H", 0.0, 0.8333, 0.2538], ["H", 0.0, 0.3333, 0.2538], ["O", 0.1745, 0.7269, 0.8566], ["Sn", 0.9731, 0.8185, 0.723], ["Sc", 0.6662, 0.5081, 0.6557], ["O", 0.824, 0.0473, 0.9077], ["Sc", 0.1475, 0.5051, 0.702], ["O", 0.0929, 0.7153, 0.7965], ["O", 0.6528, 0.3214, 0.9637], ["O", 0.1791, 0.1781, 0.6806], ["O", 0.3358, 0.6758, 0.6254], ["O", 0.3612, 0.3363, 0.8605], ["O", 0.7825, 0.4609, 0.8872], ["O", 0.618, 0.1552, 0.8625], ["O", 0.9313, 0.4657, 0.8383], ["O", 0.1812, 0.3083, 0.9128], ["N", 0.3237, 0.1552, 0.6275], ["O", 0.4895, 0.5426, 0.733], ["Sn", 0.4567, 0.1154, 0.9365], ["N", 0.471, 0.6085, 0.804], ["Sc", 0.0115, 0.1175, 0.926], ["O", 0.2739, 0.0301, 0.8447], ["Sn", 0.4579, 0.4276, 0.8239], ["O", 0.0091, 0.0102, 0.7353], ["O", 0.1671, 0.6701, 0.6781], ["Sc", 0.1301, 0.4606, 0.9403], ["Sc", 0.3649, 0.3548, 0.704], ["O", 0.1552, 0.0243, 0.7898], ["O", 0.5033, 0.3423, 0.6778], ["Sc", 0.4866, 0.723, 0.7135], ["Sc", 0.1762, 0.017, 0.6588], ["O", 0.3388, 0.5246, 0.6865], ["O", 0.8508, 0.0191, 0.6715], ["Sc", 0.6482, 0.9996, 0.8814], ["O", 0.0827, 0.9842, 0.9105], ["O", 0.341, 0.1717, 0.7286], ["Sn", 0.1839, 0.1562, 0.7566], ["O", 0.4572, 0.5285, 0.9103], ["Sc", 0.5984, 0.6874, 0.9338], ["O", 0.4583, 0.2688, 0.9116], ["Sc", 0.6876, 0.014, 0.9425], ["O", 0.6482, 0.6714, 0.6744], ["Sc", 0.8392, 0.3388, 0.656], ["N", 0.3442, 0.3111, 0.7871], ["O", 0.1552, 0.8277, 0.9623], ["Sn", 0.9852, 0.3234, 0.7604], ["Sc", 0.3279, 0.8231, 0.6557], ["O", 0.336, 0.1732, 0.9641], ["Sc", 0.667, 0.0005, 0.6559], ["O", 0.0188, 0.7047, 0.905], ["Sc", 0.7305, 0.3541, 0.8486], ["O", 0.9899, 0.4989, 0.6265], ["O", 0.8351, 0.6621, 0.9649], ["Sc", 0.3458, 0.7969, 0.929], ["O", 0.8378, 0.173, 0.627], ["O", 0.164, 0.5075, 0.7865], ["O", 0.4986, 0.9998, 0.6274], ["O", 0.1782, 0.3292, 0.9655], ["Sc", 0.0429, 0.5392, 0.8826], ["O", 0.6657, 0.8373, 0.6261], ["N", 0.4834, 0.9751, 0.9622], ["O", 0.3128, 0.6475, 0.9635], ["Sn", 0.6659, 0.7582, 0.821], ["Sc", 0.7916, 0.3704, 0.9286], ["O", 0.0056, 0.0024, 0.6276], ["Sc", 0.4586, 0.6231, 0.6513], ["O", 0.6561, 0.1619, 0.9193], ["O", 0.171, 0.8349, 0.6279], ["O", 0.9982, 0.8365, 0.6781], ["O", 0.9821, 0.484, 0.9641], ["Sc", 0.2929, 0.4546, 0.8824], ["O", 0.4969, 0.8131, 0.6723], ["Sn", 0.9828, 0.8127, 0.9385], ["O", 0.6693, 0.8389, 0.9662], ["Sc", 0.499, 0.1792, 0.6561], ["O", 0.6659, 0.1681, 0.673], ["O", 0.2279, 0.6027, 0.908], ["O", 0.6642, 0.3349, 0.6272], ["O", 0.5137, 0.5075, 0.6252], ["Sn", 0.0326, 0.1947, 0.6562], ["Sc", 0.154, 0.6723, 0.7574], ["Sn", 0.1609, 0.887, 0.8786], ["O", 0.8342, 0.5022, 0.6746], ["O", 0.0141, 0.4992, 0.7357], ["Sc", 0.8092, 0.6617, 0.8789], ["O", 0.9714, 0.8198, 0.8555], ["Sc", 0.9985, 0.6614, 0.6541], ["O", 0.9643, 0.3788, 0.9118], ["Sn", 0.3518, 0.4985, 0.7665], ["O", 0.8404, 0.8201, 0.7988], ["O", 0.177, 0.4826, 0.8531], ["Sn", 0.132, 0.5884, 0.8235], ["Sn", 0.3852, 0.0064, 0.7297], ["O", 0.5059, 0.5125, 0.9651], ["O", 0.7868, 0.7444, 0.915], ["O", 0.8554, 0.1665, 0.9649], ["Sc", 0.433, 0.1746, 0.871], ["O", 0.5436, 0.8395, 0.9149], ["N", 0.3528, 0.9678, 0.9019], ["Sc", 0.3668, 0.1186, 0.8032], ["O", 0.5391, 0.2905, 0.8276], ["O", 0.9909, 0.986, 0.9636], ["Sc", 0.025, 0.8521, 0.8129], ["O", 0.3413, 0.0007, 0.6788], ["O", 0.6601, 0.5908, 0.8449], ["Sc", 0.8243, 0.8303, 0.6539], ["O", 0.0021, 0.3376, 0.6783], ["N", 0.1768, 0.336, 0.7404], ["O", 0.3061, 0.6406, 0.7385], ["N", 0.8369, 0.6741, 0.6286], ["O", 0.6603, 0.8889, 0.8491], ["N", 0.1892, 0.3278, 0.6277], ["Sc", 0.3658, 0.354, 0.9371], ["O", 0.4207, 0.0386, 0.772], ["O", 0.5029, 0.9159, 0.7239], ["O", 0.1739, 0.8424, 0.7335]]}, "definitions": "The barrier for holes is the channel's valence edge less the insulator's, and that for electrons is the insulator's conduction edge less the channel's. By our own rule, the glass's valence edge passes over one filled level for every 20 anions, which in oxides usually puts it 0.2 to 0.7 eV under the highest, and with nitrogen can put it further. Its conduction edge passes over up to as many empty levels that are spread over fewer than ten atoms.", "notes_on_the_results": {"why_null": "Most of this design's stacks have no gap, so charge can cross their interfaces and pin the line-up. The mean barriers are left null, as are those of each stack with no gap."}, "run_times": ["r²SCAN and HSE06 on the channel's crystal (8 atoms): 8 s on 16 vCPUs (Intel Xeon).", "melt, quench and vibrations of the glass with PET-MAD, 6 runs (103 atoms): 1,236 to 3,499 s each on 4 vCPUs (AMD EPYC, Intel Xeon).", "r²SCAN relaxation of the glass in the DFT code, 6 runs (103 atoms): 141 to 902 s each on 16 vCPUs (AMD EPYC, Intel Xeon).", "levels of the glass in the DFT code, once with HSE06 and twice with dielectric-dependent PBE0, 6 runs (103 atoms): 292 to 436 s each on 16 vCPUs (AMD EPYC, Intel Xeon).", "melt and quench of the insulator on the channel with PET-MAD, 10 runs (282 atoms): 627 to 1,756 s each on 16 vCPUs (AMD EPYC, Intel Xeon).", "r²SCAN relaxation of the stack in the DFT code, 10 runs (378 atoms): 226 to 593 s each on 16 vCPUs (AMD EPYC, Intel Xeon)."]}